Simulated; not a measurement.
{"formula": "GaTi4Te8", "space_group": "F-43m", "property": "Bader charges", "method": {"name": "r²SCAN+rVV10, with Bader's analysis of the density", "program": "our DFT code", "known_error": "In our tests on over 100 crystals, our DFT code's and VASP's mean charges of an element differed by 0.01 e in the median, and by about 0.3 e at most, in perchlorates, where our DFT code's match a calculation with all the electrons."}, "notes": ["Sites are numbered by element in the order of the structure's list, and are given only where an element's atoms differ by 0.05 e or more.", "A range is over the atoms of one site, which the magnetic order or its distortion makes unlike.", "A Bader charge is not an oxidation state: in a salt it's usually smaller, and in an alloy it also counts how the atoms share the space.", "Our own script averages the atoms' charges, and gives any maximum of the density on a bond between two like atoms of a non-metal or metalloid to those atoms.", "Electrons between the atoms, as in an electride, count as an atom's unless the density has a maximum there.", "The values leave out spin–orbit coupling.", "The remaining notes are on the crystal's structure and ground state.", "r²SCAN+rVV10 can give a metal moments that are too large, or that the real one lacks, and can choose the wrong order."], "caution": "The crystal's structure or ground state is in some doubt; see the notes after the results.", "values": {"mean_charges_e": {"Ga": 0.67, "Ti": 1.45, "Te": -0.81}, "charges_of_unlike_sites_e": {"Ti": {"from": 1.43, "to": 1.5}, "Te1": -0.75, "Te2": -0.86}, "mean_basin_volumes_Å3": {"Ga": 18.4, "Ti": 11.5, "Te": 36.4}}, "structure": {"cell": {"a": 11.246}, "sites": [["Ga", "4a", 0, 0, 0], ["Ti", "16e", 0.3916, 0.3916, 0.3916], ["Te", "16e", 0.1352, 0.1352, 0.1352], ["Te", "16e", 0.6307, 0.6307, 0.6307]], "relaxed_in": "r²SCAN+rVV10", "starting_structure": "a calculated one from the Open Quantum Materials Database"}, "ground_state": {"method": "r²SCAN+rVV10", "program": "our DFT code", "energy_above_hull_meV_per_atom": 13, "magnetic_order": "antiferromagnetic"}, "notes_on_the_results": {"notes": ["The remaining notes are on the crystal's structure and ground state.", "In its magnetic order, a distortion shifts atoms by up to 0.09 Å, which is averaged out in the structure that is given.", "The ground state's bands, in r²SCAN+rVV10, touch or overlap only slightly, and that functional can close a real gap.", "Spin–orbit coupling takes the ground state's density of states at the Fermi level from 0.14 to 0.00 per eV per atom."]}, "run_times": {"this_property": ["Our DFT code, r²SCAN+rVV10 single point with Bader charges (26 atoms, 256 k-points, spin-polarised): 3.1 min on 16 vCPUs (AMD EPYC)."]}}